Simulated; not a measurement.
{"formula": "Y2RuIrIn", "space_group": "Imm2", "property": "electron–phonon coupling and superconductivity", "method": {"name": "Harmonic phonons and their coupling to the electrons by linear response in r²SCAN, without spin–orbit coupling, and then the isotropic Eliashberg equations, with an assumed μ* of 0.13, the conventional value (arXiv:cond-mat/9604124), which we take at the phonons' root mean square energy", "program": "dft", "known_error": "In our tests on 39 superconductors it gave 0.3 to 5.5 times the measured transition temperature, and typically 1.3 times, on 20 its λ was typically 1.5 times the value inferred from experiment, and a few metals that hardly superconduct, or don't, got transitions of up to 12 K."}, "notes": ["The mesh of phonons stands for a supercell 12 Å wide. The electrons' smearing of 0.4 eV, with which the phonons were calculated, can hide a weak charge-density wave. For the sums over the Fermi surface, the phonons and their coupling were interpolated onto a much denser mesh.", "Spin–orbit coupling is left out, which may matter with Ir.", "Our own script gets the gap at 0 K, which is Δ and not 2Δ, from the isotropic transition by Mitrović's fit, the coherence length from that gap, and the penetration depth from λ and the plasma energy, as means over directions for a crystal without defects."], "caution": "Some of these results are doubtful; see the notes after them.", "structure": {"cell": {"a": 4.382, "b": 8.371, "c": 5.868}, "sites": [["Y", "4d", 0, 0.291, 0], ["Ru", "2a", 0, 0, 0.2928], ["Ir", "2a", 0, 0, 0.711], ["In", "2b", 0, 0.5, 0.506]], "relaxed_in": "r²SCAN", "starting_structure": "a calculated one from the Open Quantum Materials Database"}, "values": {"electron_phonon_coupling_lambda": 0.45, "lambda_by_the_element_that_moves": {"Y": 0.16, "Ru": 0.09, "Ir": 0.11, "In": 0.09}, "three_lowest_branches_share_of_lambda_percent": 27, "most_strongly_coupled_share_of_the_zone_that_gives_half_of_lambda_percent": 37, "superconducting_temperature_K": 0.53, "superconducting_temperature_at_other_mu_star_K": {"0.10": 1.0, "0.16": 0.23}, "superconducting_temperature_anisotropic_K": 0.84, "superconducting_temperature_by_mcmillans_formula_K": 0.61, "superconducting_temperature_by_allen_and_dynes_formula_K": 0.62, "superconducting_gap_meV": 0.081, "london_penetration_depth_nm": 71, "coherence_length_nm": 740, "sommerfeld_coefficient_with_phonon_enhancement_mJ_per_K2_per_mol_of_formula_units": 8.9, "states_of_both_spins_at_fermi_level_per_eV_per_atom": 0.52, "plasma_energy_eV": 3.3, "root_mean_square_fermi_speed_1e6_m_per_s": 0.42, "coupling_weighted_logarithmic_mean_phonon_energy_meV": 13, "coupling_weighted_root_mean_square_phonon_energy_meV": 15, "lambda_times_mean_square_phonon_energy_meV2": 97, "phonon_energy_below_which_half_of_lambda_lies_meV": 13, "highest_phonon_energy_meV": 26}, "ground_state": {"method": "r²SCAN", "program": "dft", "energy_above_hull_meV_per_atom": 9, "magnetic_order": "none"}, "notes_on_the_results": {"notes": ["The anisotropic transition temperature is from equations that let the gap vary over the Fermi surface, and follow the density of states away from the Fermi level. At a quarter of that temperature, the middle 90% of the states at the Fermi level have gaps of 0.065 to 0.172 meV, a spread of 97% of their mean. With a transition under 1 K, that spread is unsure, and isn't among the values.", "With an eighth of the points on the mesh for the Fermi surface, λ comes out within 1%, and the transition within 0.1 K. The full mesh's density of states is within 3% of the converged one. The phonons' own mesh wasn't refined. At q = (0, 0.5, 0.5) and q = (0.5, 0.5, 0) in the reciprocal axes of the cell that is given, where a distortion would double the primitive cell, the phonons are merely interpolated, so an instability there could be missed."]}, "run_times": {"this_property": ["r²SCAN single point, 2 runs (5 atoms): 6 s (96 k-points) and 30 s (864 k-points) on 4 vCPUs (Intel Xeon).", "r²SCAN relaxation (5 atoms, 432 k-points, 3 steps): 27 s on 4 vCPUs (Intel Xeon).", "r²SCAN DFPT electron–phonon coupling with its ground state, Boltzmann resistivity and Eliashberg equations (5 atoms, 432 k-points, 16-point q-mesh, 8,192-point fine k- and q-mesh): 57 min on 60 vCPUs (Intel Xeon).", "Together these used 57 vCPU-hours."]}}